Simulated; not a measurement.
{"formula": "TmAgTe2", "space_group": "P-3m1", "property": "band gap", "method": {"name": "HSE06, without phonons or spin–orbit coupling, but for the values that name the coupling", "program": "our DFT code", "known_error": "In our tests on 80 compounds of Cu or Ag, HSE06 missed the measured gap by 0.35 eV on average, and was usually too narrow."}, "notes": ["Real 4f levels can lie within the gap, and absorb light below it.", "The remaining notes are on the crystal's structure and ground state.", "Tm is calculated as trivalent, with its 4f electrons held in the core, so their moment and levels are left out. Its PAW file is pslibrary's, regenerated with an added f projector that was set by agreement with VASP.", "Tm's empty 4f level may really lie below the conduction band, and narrow the gap.", "The ground state's values with spin–orbit coupling are our DFT code's without it, plus the changes that VASP finds in r²SCAN, since our DFT code can't add it with our PAW files that hold 4f electrons in the core."], "caution": "The crystal's structure or ground state is in some doubt; see the notes after the results.", "values": {"band_gap_eV": 1.18, "gap_type": "indirect", "valence_top_at": "A", "conduction_bottom_at": "L", "least_direct_gap_eV": 1.89, "least_direct_gap_at": "L", "band_gap_with_spin_orbit_eV": 0.91, "least_direct_gap_with_spin_orbit_eV": 1.72}, "structure": {"cell": {"a": 4.289, "c": 6.942}, "sites": [["Ag", "1a", 0, 0, 0], ["Tm", "1b", 0, 0, 0.5], ["Te", "2d", "1/3", "2/3", 0.2472]], "relaxed_in": "r²SCAN+rVV10", "starting_structure": "a calculated one from the Materials Project"}, "ground_state": {"method": "r²SCAN+rVV10", "program": "our DFT code", "energy_above_hull_meV_per_atom": 5, "band_gap_eV": 0.85, "band_gap_with_spin_orbit_eV": 0.58, "magnetic_order_without_4f_moments": "none"}, "notes_on_the_results": {"notes": ["The gap with spin–orbit coupling is HSE06's, less the 0.27 eV that the coupling takes from the gap in VASP's r²SCAN on this structure. That is only an estimate, and may be too wide, since VASP's band edges weren't searched for. The least direct gap with it is estimated in the same way. The coupling can't be added in our DFT code, since our PAW files with 4f electrons in the core are only scalar-relativistic.", "The remaining notes are on the crystal's structure and ground state.", "The ground state's band edges weren't searched for again with spin–orbit coupling, so its gap with that may be too wide."]}, "run_times": {"this_property": ["Our DFT code, HSE06 single point with band energies (4 atoms, 196 k-points, bands at 4 k-points): 31 s on 16 vCPUs (AMD EPYC).", "Our DFT code, HSE06 single point (4 atoms, 196 k-points): 26 s on 16 vCPUs (AMD EPYC).", "Together these used 15 vCPU-minutes."]}}